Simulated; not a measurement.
{"formula": "Sc2RuSnC", "space_group": "P4/mmm", "property": "orbital make-up of the electronic states", "method": {"name": "r²SCAN, with Löwdin's projections of the states", "program": "our DFT code", "known_error": "In our tests on 61 crystals, our DFT code and VASP agreed within 0.05 eV on a centre and 1 point on a share nine times in ten, but another choice of orbitals often changes a share by 10 to 60% of itself, and typically moves a centre by 0.1 eV, or by 0.3 for an early metal's d and 0.7 for a metal's p."}, "notes": ["Our DFT code projects the states on free atoms' orbitals, made orthogonal by Löwdin's method, and our own script averages over energy, so counts and shares are approximate.", "A shell's centre is the mean energy of the middle 80% of its filled states, over all its element's atoms, and its marks are the means around their 10% and 90% points. Its count includes its share of the bonds, so a formally empty shell has one too.", "Energies are from the Fermi level, and states are counted down to −12 eV, or −17 for Sc 3d, Sn 5s, Sn 5p and C 2p. A shell may have gaps between its marks, so its centre is a mean and needn't be a level. Weight in a distant band can pull a mark far out, and the centre too.", "Densities of states are of both spins, and are converged to about 5%, except beside narrow peaks and in dips. Those at the Fermi level are averaged over about 0.1 eV, so beside a steep edge they take in its tail.", "The rest of the states lies in shells that aren't named, such as most elements' outer s, or in no orbital, as between the atoms. Most metals' empty p shells aren't projected on, so their neighbours' counts and shares take in part of that weight.", "The d shell of Sc is wide enough to take in part of the neighbours' states, so its weight in the filled states and at the Fermi level can be too high.", "These states are calculated without spin–orbit coupling, which would split Sn 5p."], "values": {"filled_shells": {"Sc 3d": {"electrons_per_atom": 1.9, "centre_eV": -2.76, "lower_mark_eV": -7.3, "upper_mark_eV": -0.5}, "Ru 4d": {"electrons_per_atom": 7.1, "centre_eV": -2.8, "lower_mark_eV": -5.4, "upper_mark_eV": -0.8}, "Sn 5s": {"electrons_per_atom": 1.4, "centre_eV": -8.32, "lower_mark_eV": -9.0, "upper_mark_eV": -5.2}, "Sn 5p": {"electrons_per_atom": 3.1, "centre_eV": -3.19, "lower_mark_eV": -4.9, "upper_mark_eV": -1.3}, "C 2p": {"electrons_per_atom": 3.3, "centre_eV": -4.15, "lower_mark_eV": -5.9, "upper_mark_eV": -1.8}}, "states_at_the_fermi_level_per_eV_per_atom": 0.51, "mean_states_per_eV_per_atom_in_ranges_from_the_fermi_level": {"−1.5 to 0 eV": 0.39, "−0.3 to 0 eV": 0.46, "0 to 0.3 eV": 0.63, "0 to 1.5 eV": 0.86}, "shares_at_the_fermi_level_percent": {"Sc 3d": 39, "Ru 4d": 35, "Sn 5p": 11, "C 2p": 9, "Sn 5s": 2, "the rest": 5}, "states_at_the_fermi_level_per_eV_per_atom_of_its_element": {"Sc 3d": 0.5, "Ru 4d": 0.89, "Sn 5s": 0.046, "Sn 5p": 0.27, "C 2p": 0.23}}, "structure": {"cell": {"a": 4.565, "c": 3.988}, "sites": [["Sc", "2e", 0, 0.5, 0.5], ["Ru", "1a", 0, 0, 0], ["Sn", "1c", 0.5, 0.5, 0], ["C", "1b", 0, 0, 0.5]], "relaxed_in": "r²SCAN", "starting_structure": "a calculated one from the Alexandria database"}, "ground_state": {"method": "r²SCAN", "program": "our DFT code", "energy_above_hull_meV_per_atom": 99, "magnetic_order": "none"}, "notes_on_the_results": {"notes": ["Within 1.5 eV of the Fermi level the density of states, per eV and atom and averaged over about 0.1 eV, is highest (1.65) at +0.95 eV. It stays above half of that from +0.73 to +1.18 eV. Within 1.5 eV of the Fermi level it is lowest (0.27) at −1.10 eV."]}, "run_times": {"this_property": ["Our DFT code, r²SCAN single point with density of states (5 atoms, 576 k-points, 3,825-point k-mesh for the density of states): 35 s on 4 vCPUs (Intel Xeon)."]}}